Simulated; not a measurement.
{"formula": "MgAg4Au4", "space_group": "I4/mmm", "property": "relaxed structure and formation energy", "method": {"name": "r²SCAN", "program": "dft", "known_error": "On alloys and other crystals with few anions or none in our tests, it missed measured formation enthalpies by 0.05 eV per atom and volumes by 1.5% on average. Its competing phases and elements may have used any of our builds. Put on one zero, their energies agreed within 0.13 meV per atom in nine of ten, but about one magnetic run in fifty ended in another state."}, "notes": ["A learned potential took the relaxation's first steps, and DFT finished it. No distortion of lower symmetry was looked for, except any that an order of spins or orbitals brings, so the crystal may be unstable against one.", "The values with spin–orbit coupling rest on a further run, with no atom moved. All the others leave it out.", "The hull is built from a list of measured and predicted phases of these elements, in the same method. Most of those were relaxed by a learned potential and then loosely by DFT, which in a few left the potential's cell as it was.", "In our tests the cohesive energies of 22 transition metals missed by 0.4 eV per atom on average, and a compound carries its elements' errors in proportion.", "The states at the Fermi level are averaged over about 0.1 eV.", "The formation energy is relative to hcp Mg, fcc Ag and fcc Au.", "Our list of phases has no other structure of this formula, so none was compared."], "values": {"formation_energy_eV_per_atom": -0.159, "energy_above_hull_meV_per_atom": 50, "cohesive_energy_eV_per_atom": 3.15, "band_gap_eV": 0.0, "states_at_fermi_level_per_eV_per_atom": 0.28, "unenhanced_sommerfeld_coefficient_mJ_per_K2_per_mol_of_atoms": 0.67, "density_g_per_cm3": 13.22, "volume_Å3_per_atom": 17.36, "magnetic_order": "none", "formation_energy_with_spin_orbit_eV_per_atom": -0.157, "band_gap_with_spin_orbit_eV": 0.0, "states_at_fermi_level_with_spin_orbit_per_eV_per_atom": 0.29, "dimensions_of_bonding": 3, "is_polar": false, "nearest_neighbours_Å": {"Mg–Au": 2.86, "Ag–Ag": 2.88}, "neighbours": {"Mg": "4 Au at 2.86 Å and 8 Ag at 2.90 Å [cuboctahedron]", "Ag": "4 Ag (2 at 2.88 and 2 at 2.92 Å), 6 Au (4 at 2.89 and 2 at 2.91 Å) and 2 Mg at 2.90 Å [cuboctahedron]", "Au": "1 Mg at 2.86 Å, 6 Ag (4 at 2.89 and 2 at 2.91 Å) and 5 Au (4 at 2.95 and 1 at 2.99 Å) [cuboctahedron]"}, "lowest_mixture_of_other_formulas": [{"formula": "Ag3Au", "space_group": "Pm-3m", "share_of_atoms": 0.593, "formation_energy_eV_per_atom": -0.059, "structure_is_from": "the Materials Project"}, {"formula": "MgAu3", "space_group": "Cmcm", "share_of_atoms": 0.346, "formation_energy_eV_per_atom": -0.408, "structure_is_from": "the Materials Project"}, {"formula": "Mg2Au3", "space_group": "I4/mmm", "share_of_atoms": 0.062, "formation_energy_eV_per_atom": -0.533, "structure_is_from": "Alexandria"}], "energy_above_that_mixture_meV_per_atom": 50}, "structure": {"cell": {"a": 8.699, "c": 4.129}, "sites": [["Mg", "2a", 0, 0, 0], ["Ag", "8h", 0.3342, 0.3342, 0], ["Au", "8i", 0.3283, 0, 0]], "relaxed_in": "r²SCAN", "before_relaxation": {"source": "a calculated one from the Alexandria database", "space_group": "I4/mmm", "cell": {"a": 8.752, "c": 4.203}, "sites": [["Mg", "2a", 0, 0, 0], ["Ag", "8h", 0.3343, 0.3343, 0], ["Au", "8i", 0.3288, 0, 0]]}}, "notes_on_the_results": {"notes": ["No lower state came from starting with parallel spins."]}, "run_times": {"relaxation_and_ground_state": ["The learned potential PET-MAD, first guess at the structure, which DFT may not use (9 atoms): 8 s on 4 vCPUs (AMD EPYC).", "r²SCAN single point, 5 runs (9 atoms): from 6 s (81 k-points, spin-polarised) to 23 s (192 k-points, light settings) on 4 vCPUs, summing to 75 s.", "r²SCAN relaxation, 2 runs (9 atoms, 5 steps): 9 s (320 k-points) and 18 s (648 k-points) on 16 vCPUs (AMD EPYC).", "r²SCAN single point with band energies (9 atoms, 320 k-points, bands at 145 k-points): 12 s on 16 vCPUs (Intel Xeon).", "r²SCAN single point with density of states (9 atoms, 192 k-points, 1,536-point k-mesh for the density of states): 80 s on 4 vCPUs (Intel Xeon).", "r²SCAN+SOC single point with density of states (9 atoms, 192 k-points, 1,536-point k-mesh for the density of states): 26 s on 16 vCPUs (AMD EPYC).", "Together these used 28 vCPU-minutes."]}}